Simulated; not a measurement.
{"formula": "K2NiNp3O12", "space_group": "C2/m", "property": "relaxed structure and formation energy", "method": {"name": "r²SCAN", "program": "dft", "known_error": "On compounds of Pa to Cm in our tests, with or without rVV10, it missed over 50 measured formation enthalpies by 0.07 to 0.08 eV per atom and 147 volumes by 2.2% on average."}, "notes": ["A learned potential took the relaxation's first steps, and DFT finished it. No distortion of lower symmetry was looked for, except any that an order of spins or orbitals brings, so the crystal may be unstable against one.", "The values with spin–orbit coupling rest on a further run, with no atom moved and the spins started along c. All the others leave it out. With Pa to Cm we haven't tested the coupling's effect on the formation energy against measurement, and it can differ much between functionals and between programs.", "The hull is built from a list of measured and predicted phases of these elements, in the same method. Most of those were relaxed by a learned potential and then loosely by DFT, which in a few left the potential's cell as it was.", "In our tests the cohesive energies of 22 transition metals missed by 0.4 eV per atom on average, and a compound carries its elements' errors in proportion.", "In our tests the cohesive energies of Th to Cm missed by up to 1 eV per atom.", "A label such as Np1 counts that element's sites, in the structure's order.", "Our list of phases has no other structure of this formula, so none was compared.", "A partly filled 5f shell has several states in r²SCAN, and a calculation can end in one that is up to 0.1 eV per atom above the lowest, with another gap and another ranking of the magnetic orders. An order of the 5f electrons can distort a crystal far more here than it really does: in our tests it strained a cubic one by 3.5%.", "The moments on neptunium are the spins alone, without the orbital moment, which opposes the spin and is usually as large or larger. The real moments on neptunium, and their order, may be quite different, or they may vanish.", "Neptunium has no stable isotope, so this crystal is radioactive.", "Its two gaps alone don't show whether spin–orbit coupling has inverted the bands.", "With spin–orbit coupling a gap in r²SCAN is usually too narrow, unless the bands are inverted, so it needn't be nearer the real one than the gap without.", "r²SCAN can choose the wrong magnetic order, or give one to a crystal that really has none."], "caution": "Some of these results are doubtful; see the notes after them.", "values": {"formation_energy_eV_per_atom": -2.495, "energy_above_hull_meV_per_atom": 83, "cohesive_energy_eV_per_atom": 5.47, "band_gap_eV": 0.66, "gap_is_direct": true, "least_direct_gap_eV": 0.66, "density_g_per_cm3": 5.61, "volume_Å3_per_atom": 17.11, "magnetic_order": "ferromagnetic", "kind_of_order_is_decided_in_this_method": true, "net_moment_μB_per_formula_unit": 3.0, "formation_energy_with_spin_orbit_eV_per_atom": -2.549, "band_gap_with_spin_orbit_eV": 0.43, "dimensions_of_bonding": 3, "is_polar": false, "nearest_neighbours_Å": {"Np–O": 1.87, "Ni–O": 1.99, "K–O": 2.81}, "neighbours": {"K": "8 O at 2.81 to 3.54 Å [3 more O at 3.88 to 3.95 Å]", "Ni": "6 O (2 at 1.99 and 4 at 2.01 Å) [NiO₆ octahedron]", "Np1": "6 O (2 at 1.87 and 4 at 2.17 Å, the nearest two 180° apart) [NpO₆ octahedron, uneven bonds]", "Np2": "6 O (2 at 1.87, 2 at 2.07 and 2 at 2.11 Å) [NpO₆ octahedron, uneven bonds]", "O1": "1 Np at 1.87 Å, 1 Ni at 1.99 Å and 1 K at 2.81 Å", "O2": "2 Np at 2.11 Å (138° apart) and 1 K at 3.08 Å", "O3": "1 Np at 1.87 Å, 1 Ni at 2.01 Å and 1 K at 3.21 Å", "O4": "2 Np at 2.07 and 2.17 Å (135° apart) and 2 K at 2.91 and 3.54 Å"}, "shortest_distances_of_other_pairs_Å": {"Ni–Np": 3.64, "K–Ni": 3.8, "K–Np": 3.82, "Np–Np": 3.92}, "lowest_mixture_of_other_formulas": [{"formula": "K2Np2O7", "space_group": "Imma", "share_of_atoms": 0.564, "formation_energy_eV_per_atom": -2.895, "structure_is_from": "Alexandria"}, {"formula": "NiNp3O10", "space_group": "P-1", "share_of_atoms": 0.299, "formation_energy_eV_per_atom": -2.736, "structure_is_by_analogy": true}, {"formula": "KNi4O8", "space_group": "C2/m", "share_of_atoms": 0.111, "formation_energy_eV_per_atom": -1.134, "structure_is_by_analogy": true}, {"formula": "O2", "space_group": "C2/m", "share_of_atoms": 0.026, "formation_energy_eV_per_atom": -0.028, "structure_is_from": "the Materials Project"}], "energy_above_that_mixture_meV_per_atom": 83}, "structure": {"cell": {"a": 12.407, "b": 7.891, "c": 7.289, "beta": 120.33}, "sites": [["K", "4i", 0.3209, 0, 0.4975], ["Ni", "2a", 0, 0, 0], ["Np", "2c", 0, 0, 0.5], ["Np", "4e", 0.25, 0.25, 0], ["O", "4i", 0.0601, 0, 0.3102], ["O", "4i", 0.3191, 0, 0.0736], ["O", "8j", 0.1266, 0.1825, 0.0592], ["O", "8j", 0.1356, 0.1957, 0.6804]], "relaxed_in": "r²SCAN", "before_relaxation": {"source": "a calculated one from the Alexandria database", "space_group": "R-3m", "cell": {"a": 7.879, "c": 17.53}, "sites": [["K", "6c", 0, 0, 0.3712], ["Ni", "3a", 0, 0, 0], ["Np", "9d", 0.5, 0, 0.5], ["O", "18h", 0.1264, 0.8736, 0.9364], ["O", "18h", 0.1295, 0.8705, 0.1933]]}}, "notes_on_the_results": {"notes": ["The crystal's relaxation moved far from the starting structure.", "The crystal's relaxation began in space group R-3m with 18 atoms in the primitive cell, and didn't keep that symmetry.", "Through its 6 O, Ni shares corners with 6 Np. Through its 6 O, each Np shares corners with 2 Ni and 4 Np (Np–O–Np 135 to 138°). That count leaves out K.", "The formation energy is relative to bcc K, ferromagnetic fcc Ni, α-Np and O₂ molecules.", "The starting structure's symmetry leaves electrons in a partly filled degenerate level, so strains that split it were tried too, and led to this state.", "The band gap is direct, at the zone-boundary point k = (0, 0, 0.5). Both edges of the gap belong to the majority spin. r²SCAN puts the filled 5f levels of neptunium too high and the empty ones too low, so the real gap may be much wider than r²SCAN's, as it was by 1.5 to 2 eV in our tests of three dioxides. Here k is in the reciprocal axes of the conventional cell."]}, "run_times": {"relaxation_and_ground_state": ["The learned potential PET-OMat, first guess at the structure, which DFT may not use (18 atoms): 10 s on 4 vCPUs (AMD EPYC).", "r²SCAN single point, 6 runs (18 atoms): from 45 s (108 k-points, light settings) to 1.7 min (108 k-points, spin-polarised, light settings) on 4 vCPUs (Intel Xeon), summing to 7.8 min.", "r²SCAN single point, 38 runs (spin-polarised): from 12 s (18 atoms, 60 k-points, light settings) to 9.7 min (72 atoms, 64 k-points, light settings) on 16 vCPUs, summing to 57 min.", "r²SCAN relaxation, 3 runs (spin-polarised): from 1.7 min (18 atoms, 5×5×5 k-mesh, 8 steps) to 16 min (36 atoms, 75 k-points, 15 steps) on 16 vCPUs (AMD EPYC), summing to 21 min.", "r²SCAN single point with band energies, 3 runs (18 atoms, spin-polarised): from 37 s (48 k-points, bands at 17 k-points) to 54 s (5×5×5 k-mesh, bands at 147 k-points) on 16 vCPUs, summing to 2.3 min.", "r²SCAN+SOC single point with band energies, 2 runs (18 atoms, 48 k-points): 2.1 min (bands at 17 k-points) and 5.7 min (with a search for the band edges over many further k-points) on 16 vCPUs (AMD EPYC).", "Together these used 24 vCPU-hours."]}}